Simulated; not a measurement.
{"formula": "VO(PO4)", "space_group": "C2/c", "property": "relaxed structure and formation energy", "method": {"name": "r²SCAN", "program": "dft", "known_error": "On oxides and halides in our tests, it missed measured formation enthalpies by 0.07 eV per atom and volumes by 1% on average. Its competing phases and elements may have used any of our builds. Put on one zero, their energies agreed within 0.13 meV per atom in nine of ten, but about one magnetic run in fifty ended in another state."}, "notes": ["A learned potential took the relaxation's first steps, and DFT finished it. No distortion of lower symmetry was looked for, except any that an order of spins or orbitals brings, so the crystal may be unstable against one.", "The hull is built from a list of measured and predicted phases of these elements, in the same method. Most of those were relaxed by a learned potential and then loosely by DFT, which in a few left the potential's cell as it was.", "In our tests the cohesive energies of 22 transition metals missed by 0.4 eV per atom on average, and a compound carries its elements' errors in proportion.", "A label such as O1 counts that element's sites, in the structure's order.", "The formation energy is relative to bcc V, black P (measured enthalpies usually start from red P or else from white P, which lies higher) and O₂ molecules.", "The gap in r²SCAN is typically 20 to 30% too narrow, by our tests."], "values": {"formation_energy_eV_per_atom": -2.358, "energy_above_hull_meV_per_atom": 74, "cohesive_energy_eV_per_atom": 5.54, "band_gap_eV": 1.48, "gap_is_direct": false, "least_direct_gap_eV": 1.5, "density_g_per_cm3": 3.43, "volume_Å3_per_atom": 11.21, "magnetic_order": "none", "dimensions_of_bonding": 3, "is_polar": false, "nearest_neighbours_Å": {"P–O": 1.52, "V–O": 1.8}, "neighbours": {"V": "6 O (2 at 1.80, 2 at 1.87 and 2 at 1.90 Å) [VO₆ octahedron]", "P": "4 O (2 at 1.52 and 2 at 1.54 Å)", "O1": "2 V at 1.80 Å (152° apart)", "O2": "1 P at 1.54 Å and 1 V at 1.87 Å (P–O–V 140°)", "O3": "1 P at 1.52 Å and 1 V at 1.90 Å (P–O–V 144°)"}, "shortest_distances_of_other_pairs_Å": {"V–V": 3.49}, "lowest_mixture_of_other_formulas": [{"formula": "V2(PO4)3", "space_group": "P2_1/c", "share_of_atoms": 0.809, "formation_energy_eV_per_atom": -2.405, "structure_is_from": "the Materials Project"}, {"formula": "V2O5", "space_group": "P4/n", "share_of_atoms": 0.167, "formation_energy_eV_per_atom": -2.478, "structure_is_from": "our own calculations"}, {"formula": "O2", "space_group": "C2/m", "share_of_atoms": 0.024, "formation_energy_eV_per_atom": -0.028, "structure_is_from": "the Materials Project"}], "energy_above_that_mixture_meV_per_atom": 3}, "measured": ["Measured on VOPO4 (phase not stated): formation enthalpy -1658.5 kJ/mol (298 K).", "Measured on VPO5 (Pnma): volume 11.87 Å³/atom (diffraction)."], "structure": {"cell": {"a": 7.15, "b": 7.192, "c": 6.976, "beta": 118.98}, "sites": [["V", "4a", 0, 0, 0], ["P", "4e", 0, 0.376, 0.25], ["O", "4e", 0, 0.9404, 0.25], ["O", "8f", -0.0004, 0.2517, 0.0697], ["O", "8f", 0.1964, 0.5009, 0.3483]], "relaxed_in": "r²SCAN", "before_relaxation": {"source": "a calculated one from the Materials Project", "space_group": "C2/c", "cell": {"a": 7.051, "b": 7.64, "c": 7.065, "beta": 117.25}, "sites": [["V", "4a", 0, 0, 0], ["P", "4e", 0, 0.3571, 0.25], ["O", "4e", 0, 0.9419, 0.25], ["O", "8f", 0.0295, 0.2404, 0.085], ["O", "8f", 0.1943, 0.4764, 0.3663]]}}, "notes_on_the_results": {"notes": ["Through its 6 O, V shares corners with 2 V (V–O–V 152°) and 4 P. Through its 4 O, P shares corners with 4 V.", "The crystal lies 74 meV per atom above another structure of this formula, a measured one (COD 1526138) in space group Pnma. That structure has a formation energy of −2.432 eV per atom and 11.9 Å³ per atom, and is listed with 28 atoms in its primitive cell. On its own mesh of k-points, that structure's gap is 2.0 eV in r²SCAN.", "The V₂O₅ in the mixture lies 12 meV per atom below a measured form, which is in space group Pmmn (COD 2020756).", "No moments survive from a start with parallel spins.", "The band gap is indirect, from a point near k = (0.36, 0, 0.25) to the zone-boundary point k = (0.5, 0.5, 0). The least direct gap lies at the zone-boundary point k = (0.5, 0.5, 0). Here k is in the reciprocal axes of the conventional cell."]}, "run_times": {"relaxation_and_ground_state": ["The learned potential PET-OMat, first guess at the structure, which DFT may not use (14 atoms): 20 s on 4 vCPUs (Intel Xeon).", "r²SCAN single point, 2 runs (14 atoms): 15 s (243 k-points) and 18 s (63 k-points, spin-polarised) on 4 vCPUs (AMD EPYC).", "r²SCAN relaxation (14 atoms, 63 k-points, 8 steps): 10 s on 16 vCPUs (AMD EPYC).", "r²SCAN single point with band energies (14 atoms, 64 k-points, bands at 108 k-points): 9 s on 16 vCPUs (AMD EPYC).", "r²SCAN single point with band energies (14 atoms, 64 k-points, bands at 19 k-points): 8 s on 4 vCPUs (AMD EPYC).", "Together these used 9.1 vCPU-minutes."]}}